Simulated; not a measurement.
{"formula": "SrS", "space_group": "Fm-3m", "property": "point defect", "of": {"defect": "Na on Sr's site"}, "method": {"name": "HSE06 supercell at one k-point, with the atoms held where r²SCAN+rVV10 left them after a search in PBEsol, and corrected for its size", "program": "VASP 6.6.1, with our DFT code for the band gap and the permittivities, and pydefect 0.10.1 for the correction", "known_error": "Only two deep acceptors' levels were checked, which were 0.06 and 0.13 eV deeper than measured; it binds localised holes less deeply than our study in r²SCAN, by up to 2 eV in the widest gaps."}, "notes": ["Charges from +1 to −1 were calculated, in a supercell of 54 atoms whose images lie 12.8 Å apart. There, at one mean-value k-point, away from Γ, VASP relaxed ten defect structures with PBEsol, and then, with r²SCAN+rVV10, the best at each charge that the defect held. A relaxation stops, often at its first step in the second functional, once it is predicted to gain under 4 meV more in the first or 8 meV in the second, and that gain is counted. One that runs out of steps may have up to 50 meV left. The size correction (after Kumagai and Oba) uses a static permittivity of 10.2.", "This Na has no valence electron left to give once the defect's charge is −1, so at +1 the further holes are on the host's atoms. Only the nearest neighbours are listed, so longer bonds may be left out.", "The remaining notes are on the crystal's structure and ground state.", "The gap in r²SCAN+rVV10 is typically 20 to 30% too narrow, by our tests."], "caution": "Some of these results are doubtful; see the notes after them.", "structure": {"cell": {"a": 6.016}, "sites": [["Sr", "4a", 0, 0, 0], ["S", "4b", 0.5, 0.5, 0.5]], "relaxed_in": "r²SCAN+rVV10", "starting_structure": "a measured one from the Crystallography Open Database"}, "values": {"host_band_gap_eV": 3.45, "stable_charges": null, "transition_levels": [{"charges": "+1/-1", "above_valence_band_eV": null, "below_conduction_band_eV": null}]}, "ground_state": {"method": "r²SCAN+rVV10", "program": "our DFT code", "energy_above_hull_meV_per_atom": 0, "magnetic_order": "none"}, "notes_on_the_results": {"notes": ["VASP then ran HSE06 on three of the defect's structures and on the perfect cell, with the atoms held. Those are the states that were stable in r²SCAN or might become so, and the hybrid hasn't tested any other charge. The valence-band top is the perfect cell's highest level, moved by r²SCAN's step from its k-point to the true top, and the gap of 3.4 eV is HSE06's by our DFT code.", "As the Fermi level rises through the gap, the defect's charge seems to go from +1 to −1. (+1/−1) isn't settled: at a charge of 0, the study in r²SCAN, with self-interaction taken out, traps its hole, and the hybrid binds it less than that study does, and by under 0.6 eV if at all, on a structure from that study. Whatever that state's energy, the charges +1 and −1 cross 0.28 eV above the valence-band top and 3.17 eV below the conduction-band bottom, so the acceptor level is at least that deep. The charge of +1 may not be stable at all, since the state at a charge of 0 may lie lower.", "Counting from the valence-band top, the study from r²SCAN+rVV10's energies, in the same gap, has (0/−1) at 0.51 eV. That study's energy at a charge of 0 isn't plain r²SCAN's, whose self-interaction tends to spread a carrier. The trapped hole's energy is taken from its orbital, as calculated in the same structure without that carrier.", "At a charge of −1, it has 6 S at 3.02 to 3.09 Å, where Sr had 6 S at 3.01 Å. At a charge of +1, it has 6 S at 2.72 to 3.14 Å, where Sr had 6 S at 3.01 Å, and lies 0.6 Å off the site, and 2 S atoms have moved 1.1 Å towards the defect's site, and two S have formed a bond of 2.14 Å.", "With self-interaction taken out, the study in r²SCAN traps a hole 0.51 eV from the valence-band top, at a charge of 0. Methods can differ by half an eV or more on such a carrier, even on one structure.", "These further numbers aren't settled. A state at a charge of 0 isn't counted, since a carrier is bound less than in r²SCAN with its self-interaction taken out. If it is counted, then by HSE06's own states, at +1, 0 and −1, the metastable (0/−1) lies 0.08 eV above the valence-band top. The energy of so spread a hole depends on the cell. At its one k-point, the perfect crystal's highest filled level lies 0.13 eV below the valence-band top, and the hole gains up to 0.09 eV by exchange with itself.", "No starting structure put a second hole into the first one's distortion, so a state with two may lie lower than any here, which would deepen its level or add one.", "HSE06 often makes so wide a gap too narrow, by a few tenths of an eV or, in the widest, by over 2 eV, so levels may lie further from one edge or both than is given, and one just inside the true gap may be missed."]}, "run_times": {"this_property": ["Our DFT code, r²SCAN single point, 2 runs (2 atoms): 4 s (9×9×9 k-mesh) and 6 s (6×6×6 k-mesh) on 4 vCPUs (AMD EPYC).", "Our DFT code, r²SCAN single point with band energies, 3 runs (2 atoms): from 4 s (6×6×6 k-mesh, bands at 46 k-points) to 4 s (7×7×7 k-mesh, bands at 4 k-points) on 4 vCPUs (AMD EPYC), summing to 12 s.", "Our DFT code, HSE06 single point (2 atoms, 6×6×6 k-mesh): 4 s on 16 vCPUs (AMD EPYC).", "Our DFT code, r²SCAN DFPT Γ-point phonons, permittivity and Born charges with their ground state (2 atoms, 6×6×6 k-mesh, further k-points of its own for the field's response): 7 s on 4 vCPUs (AMD EPYC).", "pydefect, finite-size charge corrections, 14 runs: 2 to 4 s each on 4 vCPUs, summing to 39 s.", "Its runs, timed or not, include those on the perfect crystal, and the semilocal search for the defect's structures."]}}